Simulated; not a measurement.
{"formula": "Li2CaGeO4", "space_group": "I-42m", "property": "point defect", "of": {"defect": "Mg on Li's site"}, "method": {"name": "HSE06 supercell at one k-point, with the atoms held where r²SCAN left them after a search in PBEsol, and corrected for its size", "program": "VASP 6.6.1, with our DFT code for the band gap and the permittivities, and pydefect 0.10.1 for the correction"}, "notes": ["Charges from +1 to −1 were calculated, in a supercell of 64 atoms whose images lie 9.8 Å apart. There, at one mean-value k-point, away from Γ, VASP relaxed ten defect structures with PBEsol, and then, with r²SCAN, the best at each charge that the defect held. A relaxation stops, often at its first step in the second functional, once it is predicted to gain under 4 meV more in the first or 8 meV in the second, and that gain is counted. One that runs out of steps may have up to 50 meV left. The size correction (after Kumagai and Oba) uses a static permittivity of 8.2 to 12.1 by axis.", "This Mg has its usual valence at a charge of +1, so at −1 the last electrons may be trapped on the host's atoms beside it, or lie in its own 3s shell. Only the nearest neighbours are listed, so longer bonds may be left out.", "The remaining notes are on the crystal's structure and ground state.", "The gap in r²SCAN is typically 20 to 30% too narrow, by our tests."], "caution": "Some of these results are doubtful; see the notes after them.", "values": {"host_band_gap_eV": 6.17, "stable_charges": [1, -1], "transition_levels": [{"charges": "+1/-1", "above_valence_band_eV": 5.39, "below_conduction_band_eV": 0.78}]}, "structure": {"cell": {"a": 5.124, "c": 6.583}, "sites": [["Li", "4d", 0, 0.5, 0.25], ["Ca", "2a", 0, 0, 0], ["Ge", "2b", 0, 0, 0.5], ["O", "8i", 0.2019, 0.2019, 0.3508]], "relaxed_in": "r²SCAN", "starting_structure": "a measured one from the Crystallography Open Database"}, "ground_state": {"method": "r²SCAN", "program": "our DFT code", "energy_above_hull_meV_per_atom": 0, "magnetic_order": "none"}, "notes_on_the_results": {"notes": ["VASP then ran HSE06 on three of the defect's structures and on the perfect cell, with the atoms held. Those are the states that were stable in r²SCAN or might become so, and the hybrid hasn't tested any other charge. The valence-band top is the perfect cell's highest level, moved by r²SCAN's step from its k-point to the true top, and the gap of 6.2 eV is HSE06's by our DFT code.", "As the Fermi level rises through the gap, the defect's charge goes from +1 to −1. (+1/−1) lies 5.39 eV above the valence-band top and 0.78 eV below the conduction-band bottom. It takes more than one electron at once (negative U), and there the charge 0 lies 0.71 eV higher by a hydrogen-like estimate.", "Counting from the valence-band top, the study from r²SCAN's energies, in the same gap, has (+1/−1) at 5.35 eV.", "At a charge of +1, it has 4 O at 1.96 Å, where Li had 4 O at 1.96 Å. At a charge of −1, it has 4 O at 1.92 to 2.03 Å, where Li had 4 O at 1.96 Å, and one O atom has moved 1.1 Å off its site.", "At a charge of −1 the extra electrons spread widely from each of the search's usual starting structures that settled in PBEsol, whose conduction band lies too low. So three distorted starting structures were relaxed again at a k-point where that band lies 0.84 eV higher. The lowest structure that kept those electrons localised was relaxed in r²SCAN at the usual k-point, and kept them there too.", "HSE06 often makes so wide a gap too narrow, by a few tenths of an eV or, in the widest, by over 2 eV, so levels may lie further from one edge or both than is given, and one just inside the true gap may be missed."], "on_the_method": {"known_error": "Twenty donors' levels were 0.13 eV from measured ones on average, but the eight deeper than 0.1 eV were 0.3 off and the worst 1.2."}}, "run_times": {"this_property": ["Our DFT code, r²SCAN single point (8 atoms, 5×5×5 k-mesh): 5 s on 4 vCPUs (AMD EPYC).", "Our DFT code, HSE06 single point with band energies (8 atoms, 75 k-points, bands at 3 k-points): 18 s on 16 vCPUs (AMD EPYC).", "Our DFT code, r²SCAN single point with band energies (8 atoms, 6×6×6 k-mesh, bands at 4 k-points): 7 s on 4 vCPUs (AMD EPYC).", "Our DFT code, r²SCAN DFPT Γ-point phonons, permittivity and Born charges with their ground state (8 atoms, 5×5×5 k-mesh, further k-points of its own for the field's response): 22 s on 4 vCPUs (AMD EPYC).", "pydefect, finite-size charge corrections, 18 runs: 2 to 4 s each on 4 vCPUs, summing to 46 s.", "Its runs, timed or not, include those on the perfect crystal, and the semilocal search for the defect's structures."]}}